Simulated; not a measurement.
{"formula": "InVO4", "space_group": "C2/m", "property": "point defect", "of": {"defect": "In vacancy", "site": ["In", "4g", 0, 0.1875, 0]}, "method": {"name": "r²SCAN supercell at one k-point, searched from several starting structures in PBEsol, corrected for its size, and set against HSE06's band edges", "program": "VASP 6.6.1, with our DFT code for the band edges and the permittivity, and pydefect 0.10.1 for the correction"}, "notes": ["Each charge's spin was chosen at a k-point that splits degenerate levels, and in PBEsol unless another came close there, so a higher one may be the true one. Only the nearest neighbours are listed, so longer bonds may be left out.", "The remaining notes are on the crystal's structure and ground state.", "A real form can lie above another if it is made at high pressure or temperature. DFT can also misrank two forms, as r²SCAN puts rutile above anatase, and hcp Co above bcc.", "In our tests on thirteen oxides of pentavalent V, the gap in r²SCAN was from 13% narrower than the measured one to 30% wider, and more often wider."], "caution": "Some of these results are doubtful; see the notes after them.", "structure": {"cell": {"a": 10.305, "b": 9.43, "c": 7.059, "beta": 104.82}, "sites": [["In", "4g", 0, 0.1875, 0], ["In", "4i", 0.2111, 0, 0.3684], ["V", "4h", 0, 0.252, 0.5], ["V", "4i", 0.2732, 0, 0.9051], ["O", "4i", 0.1412, 0, 0.0388], ["O", "4i", 0.2067, 0, 0.6622], ["O", "8j", 0.048, 0.1554, 0.313], ["O", "8j", 0.1324, 0.3498, 0.6078], ["O", "8j", 0.1402, 0.3512, 0.0269]], "relaxed_in": "r²SCAN", "starting_structure": "a calculated one from the Materials Project"}, "values": {"stable_charges": null, "transition_levels": null, "formation_energy_with_fermi_level_at_valence_band_top_eV": null, "formation_energy_with_fermi_level_in_mid_gap_eV": null}, "ground_state": {"method": "r²SCAN", "program": "our DFT code", "energy_above_hull_meV_per_atom": 24, "magnetic_order": "none"}, "notes_on_the_results": {"notes": ["Charges from +3 to −3 were calculated, in a supercell of 96 atoms whose images lie 10.9 Å apart. There, at one mean-value k-point, away from Γ, VASP relaxed 57 defect structures with PBEsol, and then, with r²SCAN, the best at each charge that the defect held. A relaxation stops, often at its first step in the second functional, once it is predicted to gain under 4 meV more in the first or 8 meV in the second, and that gain is counted. One that runs out of steps may have up to 50 meV left. The size correction (after Kumagai and Oba) uses a static permittivity of 9.4 to 9.7 by axis. Of two sites it is on the one that is lowest at a charge of −3, by 0.44 eV in PBEsol. Its other charges were started only there, and on another site its levels may differ.", "The band edges are HSE06's, by our DFT code, 4.5 eV apart. Aligned by the mean electrostatic potential, HSE06's valence-band top lies 0.71 eV below r²SCAN's, and its conduction-band bottom 0.51 eV above r²SCAN's, whose gap is 3.31 eV with the supercell's settings. Unless it is said below, a deep level stays put while those edges move, so its depth changes by that edge's shift.", "The defect's levels aren't settled, since the perfect crystal itself gains by the distortion that the defect sets off.", "What follows is what came out all the same, and none of it is settled. Started from the distortion around one of the defect's states, the perfect supercell falls by 0.14 eV in PBEsol, and each state's energy may hold a gain of that kind. As the Fermi level rises through the gap, the defect's charge goes from +3 to +2, then +1, then −1, then −3. (+3/+2) lies 0.54 eV above the valence-band top and 3.99 eV below the conduction-band bottom. (+2/+1) lies 0.86 eV above the valence-band top and 3.67 eV below the conduction-band bottom. (+1/−1) lies 1.51 eV above the valence-band top and 3.02 eV below the conduction-band bottom. It takes more than one electron at once (negative U), and there the charge 0 lies 0.30 eV higher. (−1/−3) lies 2.46 eV above the valence-band top and 2.07 eV below the conduction-band bottom. It takes more than one electron at once (negative U), and there the charge −2 lies 0.16 eV higher with its hole self-trapped (and its self-interaction taken out).", "At a charge of −3, its 6 nearest O (at first 2.09 to 2.26 Å away) move about 0.2 Å outwards. At a charge of −1, its 6 nearest O (at first 2.09 to 2.26 Å away) move by up to 0.3 Å outwards and 0.1 Å inwards, and two O have formed a bond of 1.40 Å. At a charge of +1, with two unpaired electrons and 94% of the atoms' spin on two O, one O atom nearby moves 2.3 Å towards the site, and then has 1 V at 1.67 Å, while 2 other O atoms move 1.7 to 2.3 Å, and two O have formed a bond of 1.22 Å. At a charge of +2, with one unpaired electron and 64% of the atoms' spin on one O, one O atom nearby moves 2.3 Å towards the site, and then has 1 V at 1.75 Å, while 2 other O atoms move 1.4 to 2.2 Å, and 4 atoms have between them formed 2 O–O bonds of 1.33 to 1.41 Å. At a charge of +3, one O atom nearby moves 2.5 Å, into the empty site, and then has 1 O at 1.33 Å, while 3 other O atoms move 1.4 to 2.5 Å, and 4 atoms have between them formed 2 O–O bonds of 1.33 to 1.38 Å.", "Formation energy, not settled: 3.73 eV with the Fermi level in mid-gap (1.59 eV at the valence-band top and −2.68 eV at the conduction-band bottom), under the conditions of growth that favour the defect most, with a chemical potential, counted from the element at 0 K, of −3.16 eV for In, in equilibrium with O₂ gas at 1000 K and 1 bar and solid InV₃O₉ from Alexandria. Under the conditions that favour it least, it costs 1.61 eV more. Where the energy is below zero, the defect would form until it had moved the Fermi level.", "At a charge of −2 the defect can capture an electron from the conduction-band bottom, which frees 2.23 eV. Its luminescence isn't settled, since its levels aren't, so these numbers are only for information. The atoms then move, by 6.0 amu^½ Å in mass-weighted distance, and give 1.14 eV to phonons, so the emission peaks at 1.09 eV. Of that relaxation, 0.35 eV is the correction for the cell's size, mostly for the ions' polarisation beyond it. The motion and its forces are only those within the cell. By the forces that set off that motion, the phonons' mean energy is 80 meV, and so the Huang–Rhys factor is 14. That makes the band 0.71 eV wide at half its height in the cold, and 0.75 eV at 300 K. The two states' parabolas cross 0.26 eV up, which is the classical barrier to capture without light. Any error in HSE06's gap passes into these energies. This capture is at the level (−2/−3), 2.30 eV above the valence-band top and 2.23 eV below the conduction-band bottom. That isn't among the levels above, since the state at a charge of −2 misses being stable by 0.16 eV where it comes nearest. In that state the hole traps itself. It is shared by two O, which close from 2.60 to 2.17 Å and hold 31% and 27% of its orbital.", "At a charge of −1 at least one starting structure didn't settle, or rearranged the whole cell, and is left out. At a charge of −1 or above, the vacancy's holes can bond the anions around it in many ways. So further starting structures brought those anions together, or moved one towards the empty site. The most promising new structures, if any, were also relaxed in r²SCAN, and count where it finds them clearly lower. A still lower one isn't ruled out.", "The remaining notes are on the crystal's structure and ground state.", "The crystal lies 24 meV per atom above another structure of this formula, a measured one (COD 2106117) in space group Cmcm."], "on_the_method": {"known_error": "This sort of defect wasn't checked systematically, but donors' levels deeper than 0.1 eV were 0.4 eV from measured ones on average, and anion vacancies' 0.6 eV; formation energies were 0.5 eV off for Schottky and Frenkel pairs, nearly all in halides, and a like calculation of neutral oxygen vacancies was 0.8 eV off."}}, "run_times": {"this_property": ["Our DFT code, r²SCAN single point (24 atoms, 36 k-points): 17 s on 4 vCPUs (AMD EPYC).", "Our DFT code, HSE06 single point with band energies (24 atoms, 18 k-points, bands at 3 k-points): 1.7 min on 16 vCPUs (AMD EPYC).", "Our DFT code, r²SCAN single point with band energies (24 atoms, 60 k-points, bands at 4 k-points): 7 s on 16 vCPUs (AMD EPYC).", "Our DFT code, r²SCAN DFPT Γ-point phonons, permittivity and Born charges with their ground state (24 atoms, 36 k-points, further k-points of its own for the field's response): 71 s on 16 vCPUs (AMD EPYC).", "pydefect, finite-size charge corrections, 68 runs: 2 to 8 s each on 4 vCPUs, summing to 2.9 min.", "Its runs, timed or not, include those on the perfect crystal, and any on an element, but not those behind its hull of competing phases."]}}